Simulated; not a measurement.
{"material": "amorphous Ga₀.₆Zr₀.₄O₁.₄₆N₀.₁₆ on monolayer WSe₂", "family": "amorphous insulators on monolayer channels", "design": {"channel": "WSe2", "host": "Ga", "guest": "Zr", "share": 0.4, "nitrogen": 0.1}, "what": "one cell of amorphous Ga₀.₆Zr₀.₄O₁.₄₆N₀.₁₆", "formula": "Ga27Zr18N7O66", "method": "Quenched from the melt with the learned potential PET-MAD, which also gave the vibrations, and relaxed with its cell in r²SCAN (our DFT code). The gap with vibrations is from one snapshot, so its difference from the gap at rest is noisy. A gap is at Γ. It passes over one filled level for every 20 anions, and up to as many empty ones that are spread over fewer than ten atoms. The optical permittivity is from r²SCAN in VASP.", "check_against_measurements": {"summary": "This method failed its check, against 20 barriers for holes by photoemission on MoS₂ and WS₂ of one or more layers. A change of insulator was 1.31 eV off (root mean square), where 0.5 was allowed and predicting no change gives 1.28. The values were 1.0 eV off, and the worst, one each of TiO₂ and ZnO, 2.5 eV. Three changes of channel on silica were 0.95 eV off, against 0.57. Six conduction edges by internal photoemission were from 0.4 eV too low to 1.4 eV too high. These figures are from before hydrogen was tethered to the anions in the melt. The channel's gap, which the barrier for electrons subtracts, is unchecked, as are the density, the permittivity and the bonds.", "properties": {}}, "caveats": ["By our own rule, a cell is partly crystallised if its cations' strongest Bragg peak is over half a perfect crystal's. Glassy ones have 0.15 to 0.4 of it, and some lie between.", "The hybrid's gaps of these glasses can miss those of real films by about 2 eV either way. Silica's is 9.9 eV against a measured 8.9 (Afanas'ev and Stesmans, 2000)."], "quench_ps": 13.8, "partly_crystallised": false, "density_g_cm3": 5.091, "optical_permittivity_zz": 4.072, "gap_ev": {"r2scan": 3.61, "hse06": 4.659, "dielectric_dependent_pbe0": 5.358, "dielectric_dependent_pbe0_with_vibrations": 4.985}, "cations": {"Ga": {"anions_around": 4.37, "median_bond_angstrom": 1.891}, "Zr": {"anions_around": 6.222, "median_bond_angstrom": 2.14}}, "largest_force_left_ev_angstrom": 0.026, "structure_from_learned_potential": {"lattice_angstrom": [[11.517, 0.0, 0.0], [0.0, 11.517, 0.0], [0.0, 0.0, 11.517]], "sites_fractional": [["O", 0.6681, 0.4918, 0.1573], ["Ga", 0.8284, 0.5727, 0.56], ["Zr", 0.185, 0.2086, 0.6927], ["Ga", 0.7946, 0.5625, 0.0948], ["Zr", 0.2145, 0.7409, 0.2543], ["O", 0.3875, 0.9637, 0.8403], ["O", 0.279, 0.6233, 0.6149], ["O", 0.2369, 0.7177, 0.0748], ["O", 0.0665, 0.3875, 0.3049], ["Zr", 0.572, 0.3825, 0.0399], ["O", 0.3392, 0.4787, 0.8133], ["Ga", 0.9311, 0.4378, 0.378], ["O", 0.5365, 0.6578, 0.7865], ["N", 0.2376, 0.0001, 0.6412], ["Zr", 0.6573, 0.0161, 0.2889], ["Ga", 0.2922, 0.2941, 0.1044], ["O", 0.7993, 0.3382, 0.3506], ["Ga", 0.9846, 0.4035, 0.6813], ["N", 0.7148, 0.2194, 0.6477], ["Zr", 0.9851, 0.0148, 0.2861], ["O", 0.2052, 0.2305, 0.5205], ["O", 0.1225, 0.6743, 0.4585], ["O", 0.0963, 0.1251, 0.2191], ["O", 0.825, 0.0746, 0.8454], ["O", 0.6727, 0.1355, 0.4253], ["O", 0.2799, 0.8383, 0.4097], ["Zr", 0.6868, 0.0608, 0.7299], ["O", 0.5898, 0.1089, 0.8646], ["Zr", 0.8183, 0.0523, 0.0382], ["N", 0.8726, 0.5912, 0.4012], ["O", 0.6238, 0.526, 0.3934], ["O", 0.9756, 0.1633, 0.4008], ["Zr", 0.6826, 0.7125, 0.3457], ["O", 0.7252, 0.3434, 0.9614], ["O", 0.8091, 0.7522, 0.7695], ["O", 0.658, 0.0579, 0.1126], ["O", 0.1386, 0.5391, 0.9593], ["O", 0.5215, 0.3501, 0.6453], ["Ga", 0.1209, 0.6407, 0.6156], ["Zr", 0.8308, 0.2109, 0.4875], ["O", 0.8026, 0.6919, 0.1949], ["O", 0.2855, 0.8912, 0.1751], ["Zr", 0.4332, 0.1111, 0.9306], ["Ga", 0.3762, 0.6202, 0.743], ["Ga", 0.9788, 0.7185, 0.4145], ["O", 0.0738, 0.6287, 0.2076], ["Ga", 0.7832, 0.8782, 0.5382], ["Ga", 0.2233, 0.9712, 0.4768], ["Zr", 0.117, 0.7082, 0.9299], ["O", 0.5694, 0.3084, 0.2101], ["O", 0.5183, 0.3121, 0.4389], ["O", 0.0017, 0.1693, 0.6474], ["O", 0.2589, 0.0726, 0.3584], ["Ga", 0.5656, 0.4633, 0.5329], ["O", 0.2762, 0.1142, 0.0724], ["O", 0.4798, 0.0828, 0.2822], ["Ga", 0.9543, 0.7351, 0.1569], ["Ga", 0.3358, 0.0359, 0.2162], ["O", 0.3094, 0.2743, 0.2661], ["O", 0.7125, 0.4849, 0.6335], ["O", 0.4289, 0.82, 0.6289], ["O", 0.5071, 0.7807, 0.0056], ["Ga", 0.5622, 0.6481, 0.9435], ["Ga", 0.9492, 0.7879, 0.7126], ["O", 0.4531, 0.9848, 0.0551], ["Ga", 0.8122, 0.7608, 0.9278], ["Ga", 0.9439, 0.1762, 0.8028], ["N", 0.9575, 0.7425, 0.9967], ["O", 0.7262, 0.7038, 0.5345], ["O", 0.484, 0.5905, 0.584], ["O", 0.9225, 0.1983, 0.0136], ["Zr", 0.0948, 0.1237, 0.0344], ["O", 0.833, 0.0323, 0.5652], ["Zr", 0.1528, 0.2313, 0.36], ["O", 0.9263, 0.8025, 0.55], ["Ga", 0.1592, 0.9038, 0.7549], ["Ga", 0.9921, 0.0195, 0.5881], ["N", 0.9225, 0.4669, 0.0767], ["O", 0.3311, 0.6376, 0.3176], ["O", 0.1351, 0.3677, 0.7074], ["O", 0.0006, 0.9449, 0.7292], ["O", 0.6672, 0.899, 0.6523], ["Ga", 0.462, 0.2415, 0.307], ["O", 0.4322, 0.2692, 0.0257], ["Ga", 0.6663, 0.4062, 0.2948], ["Ga", 0.3109, 0.5384, 0.9697], ["O", 0.8259, 0.056, 0.2396], ["Ga", 0.3972, 0.9727, 0.6776], ["N", 0.891, 0.3378, 0.8019], ["Ga", 0.5963, 0.8991, 0.0716], ["O", 0.7512, 0.8777, 0.3838], ["O", 0.062, 0.9677, 0.4554], ["O", 0.3421, 0.2133, 0.7917], ["O", 0.0973, 0.1445, 0.8541], ["Ga", 0.5689, 0.2058, 0.5518], ["O", 0.7197, 0.6298, 0.9648], ["O", 0.2821, 0.4566, 0.106], ["Zr", 0.7019, 0.3579, 0.7632], ["O", 0.9779, 0.9913, 0.0877], ["O", 0.7378, 0.8921, 0.9862], ["O", 0.1808, 0.8911, 0.9166], ["O", 0.9714, 0.5643, 0.6476], ["Zr", 0.3707, 0.7017, 0.4723], ["O", 0.5132, 0.0772, 0.6321], ["O", 0.5531, 0.3673, 0.858], ["Ga", 0.4211, 0.3517, 0.7721], ["O", 0.4782, 0.5311, 0.0082], ["O", 0.0082, 0.8256, 0.2838], ["Ga", 0.8864, 0.3536, 0.9698], ["O", 0.5369, 0.7537, 0.4374], ["O", 0.1315, 0.2955, 0.0661], ["O", 0.3188, 0.6903, 0.8812], ["Zr", 0.5859, 0.7391, 0.6372], ["O", 0.9194, 0.368, 0.5329], ["Zr", 0.0922, 0.467, 0.1262], ["Zr", 0.3384, 0.8493, 0.9964], ["O", 0.6108, 0.8507, 0.2262], ["N", 0.103, 0.7406, 0.7451]]}, "structure_after_r2scan": {"lattice_angstrom": [[11.732, 0.037, 0.218], [0.037, 11.614, 0.173], [0.218, 0.173, 11.206]], "sites_fractional": [["O", 0.6603, 0.4849, 0.1622], ["Ga", 0.8303, 0.5817, 0.5718], ["Zr", 0.189, 0.2102, 0.6905], ["Ga", 0.7882, 0.5555, 0.1009], ["Zr", 0.2133, 0.7326, 0.2601], ["O", 0.3899, 0.9678, 0.8418], ["O", 0.2785, 0.6242, 0.6101], ["O", 0.2494, 0.7047, 0.0745], ["O", 0.0573, 0.3842, 0.3047], ["Zr", 0.5698, 0.3859, 0.0371], ["O", 0.3437, 0.4794, 0.8214], ["Ga", 0.9199, 0.4384, 0.3768], ["O", 0.5403, 0.6673, 0.7896], ["N", 0.2406, 0.0059, 0.6388], ["Zr", 0.6572, 0.0114, 0.2951], ["Ga", 0.2902, 0.2981, 0.0976], ["O", 0.7896, 0.3402, 0.3514], ["Ga", 0.9887, 0.4002, 0.6738], ["N", 0.7088, 0.2237, 0.6456], ["Zr", 0.9782, 0.0074, 0.2879], ["O", 0.1991, 0.2253, 0.5115], ["O", 0.1192, 0.6706, 0.446], ["O", 0.0949, 0.1137, 0.2217], ["O", 0.8225, 0.0804, 0.8457], ["O", 0.6756, 0.13, 0.4275], ["O", 0.2761, 0.8348, 0.4121], ["Zr", 0.6862, 0.0635, 0.732], ["O", 0.588, 0.1123, 0.8696], ["Zr", 0.8199, 0.0476, 0.0401], ["N", 0.8689, 0.5922, 0.4053], ["O", 0.6241, 0.5257, 0.4002], ["O", 0.97, 0.1574, 0.4019], ["Zr", 0.69, 0.7111, 0.3501], ["O", 0.7266, 0.3439, 0.9639], ["O", 0.817, 0.7565, 0.7682], ["O", 0.6584, 0.0516, 0.1139], ["O", 0.1388, 0.5428, 0.9569], ["O", 0.5048, 0.3541, 0.6283], ["Ga", 0.1236, 0.641, 0.6102], ["Zr", 0.8251, 0.2108, 0.4818], ["O", 0.8022, 0.6864, 0.1946], ["O", 0.2751, 0.8857, 0.1718], ["Zr", 0.4284, 0.1139, 0.9304], ["Ga", 0.3786, 0.6163, 0.7392], ["Ga", 0.9754, 0.7138, 0.4123], ["O", 0.0721, 0.6274, 0.2044], ["Ga", 0.7885, 0.8775, 0.5468], ["Ga", 0.2232, 0.9712, 0.4739], ["Zr", 0.1197, 0.7094, 0.9269], ["O", 0.5666, 0.2953, 0.1968], ["O", 0.5282, 0.3047, 0.4169], ["O", 0.0073, 0.1724, 0.6497], ["O", 0.2624, 0.0708, 0.3504], ["Ga", 0.5747, 0.4799, 0.5515], ["O", 0.2769, 0.1155, 0.0664], ["O", 0.4805, 0.0709, 0.2857], ["Ga", 0.9529, 0.7304, 0.1549], ["Ga", 0.3415, 0.0245, 0.2094], ["O", 0.3093, 0.2719, 0.262], ["O", 0.7144, 0.4887, 0.6444], ["O", 0.4245, 0.8294, 0.6253], ["O", 0.5092, 0.7857, 0.0069], ["Ga", 0.5655, 0.6525, 0.9484], ["Ga", 0.9571, 0.7931, 0.7139], ["O", 0.4486, 0.9838, 0.0631], ["Ga", 0.8136, 0.7605, 0.9303], ["Ga", 0.9472, 0.1764, 0.8087], ["N", 0.959, 0.7435, 0.9907], ["O", 0.7253, 0.7059, 0.5429], ["O", 0.482, 0.5989, 0.5968], ["O", 0.9252, 0.1961, 0.0119], ["Zr", 0.0968, 0.1231, 0.0365], ["O", 0.8349, 0.0311, 0.5731], ["Zr", 0.1498, 0.2277, 0.3503], ["O", 0.9273, 0.7984, 0.549], ["Ga", 0.1608, 0.9062, 0.7516], ["Ga", 0.9926, 0.0301, 0.5862], ["N", 0.9183, 0.4651, 0.0805], ["O", 0.3372, 0.6403, 0.3181], ["O", 0.1375, 0.3681, 0.6985], ["O", 0.0058, 0.9467, 0.7288], ["O", 0.6661, 0.9036, 0.659], ["Ga", 0.4572, 0.228, 0.2986], ["O", 0.4274, 0.278, 0.0123], ["Ga", 0.6452, 0.3927, 0.3049], ["Ga", 0.3129, 0.5519, 0.9796], ["O", 0.8236, 0.0557, 0.2389], ["Ga", 0.3965, 0.9803, 0.6742], ["N", 0.8965, 0.3368, 0.8031], ["Ga", 0.5953, 0.9004, 0.0743], ["O", 0.7545, 0.8771, 0.389], ["O", 0.0645, 0.9673, 0.4553], ["O", 0.344, 0.2169, 0.7878], ["O", 0.1014, 0.1432, 0.8528], ["Ga", 0.5676, 0.2129, 0.5493], ["O", 0.7197, 0.6313, 0.9689], ["O", 0.2735, 0.4571, 0.1099], ["Zr", 0.7154, 0.3541, 0.7675], ["O", 0.9788, 0.9904, 0.087], ["O", 0.7404, 0.8915, 0.9881], ["O", 0.1844, 0.8879, 0.9161], ["O", 0.9761, 0.562, 0.6453], ["Zr", 0.3773, 0.7067, 0.4716], ["O", 0.5146, 0.0819, 0.632], ["O", 0.5605, 0.3755, 0.8487], ["Ga", 0.4247, 0.3543, 0.7756], ["O", 0.477, 0.5364, 0.0133], ["O", 0.9986, 0.8229, 0.2815], ["Ga", 0.885, 0.3517, 0.9755], ["O", 0.5419, 0.7546, 0.4417], ["O", 0.1308, 0.2938, 0.0708], ["O", 0.3218, 0.695, 0.8731], ["Zr", 0.5798, 0.7537, 0.6384], ["O", 0.914, 0.3645, 0.5326], ["Zr", 0.0862, 0.4657, 0.1252], ["Zr", 0.34, 0.8467, 0.9939], ["O", 0.6164, 0.8462, 0.2307], ["N", 0.1069, 0.7428, 0.7391]]}, "run_times": ["r²SCAN and HSE06 on the channel in our DFT code, 2 runs (3 to 12 atoms): 24 to 45 s each on 16 vCPUs (AMD EPYC, Intel Xeon).", "melt, quench and vibrations of the glass with PET-MAD, 6 runs (118 atoms): 2,119 to 3,354 s each on 4 vCPUs (AMD EPYC).", "r²SCAN relaxation of the glass in our DFT code, 6 runs (118 atoms): 194 to 654 s each on 16 vCPUs (AMD EPYC).", "levels of the glass in our DFT code, once with HSE06 and twice with dielectric-dependent PBE0, 6 runs (118 atoms): 356 to 758 s each on 16 vCPUs (AMD EPYC, Intel Xeon).", "melt and quench of the film with PET-MAD, 16 runs (143 atoms): 2,160 to 3,757 s each on 4 vCPUs (AMD EPYC).", "relaxation of the sheet on the film with PET-MAD and D3, 16 runs (179 atoms): 588 to 1,234 s each on 4 vCPUs (AMD EPYC).", "r²SCAN+rVV10 relaxation of the stack in our DFT code, 16 runs (179 atoms): 93 to 148 s each on 16 vCPUs (AMD EPYC, Intel Xeon)."]}